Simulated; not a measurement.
{"formula": "RbSrAlF6", "space_group": "Imma", "property": "Bader charges", "method": {"name": "r²SCAN, with Bader's analysis of the density", "program": "our DFT code", "known_error": "In our tests on over 100 crystals, our DFT code's and VASP's mean charges of an element differed by 0.01 e in the median, and by about 0.3 e at most, in perchlorates, where our DFT code's match a calculation with all the electrons."}, "notes": ["A Bader charge is not an oxidation state: in a salt it's usually smaller, and in an alloy it also counts how the atoms share the space.", "Our own script averages the atoms' charges, and gives any maximum of the density on a bond between two like atoms of a non-metal or metalloid to those atoms.", "The remaining notes are on the crystal's structure and ground state.", "The gap of a halide in r²SCAN is typically 25 to 35% too narrow, by our tests."], "values": {"mean_charges_e": {"Rb": 0.93, "Sr": 1.72, "Al": 2.64, "F": -0.88}, "mean_basin_volumes_Å3": {"Rb": 27.1, "Sr": 16.6, "Al": 3.0, "F": 15.7}}, "structure": {"cell": {"a": 7.222, "b": 7.956, "c": 9.888}, "sites": [["Rb", "4e", 0, 0.25, 0.5932], ["Sr", "4a", 0, 0, 0], ["Al", "4c", 0.25, 0.25, 0.25], ["F", "4e", 0, 0.25, 0.2013], ["F", "4e", 0, 0.25, 0.8735], ["F", "16j", 0.2167, 0.0916, 0.3754]], "relaxed_in": "r²SCAN", "starting_structure": "a calculated one from the Alexandria database"}, "ground_state": {"method": "r²SCAN", "program": "our DFT code", "energy_above_hull_meV_per_atom": 24, "magnetic_order": "none"}, "run_times": {"this_property": ["Our DFT code, r²SCAN single point with Bader charges (18 atoms, 5×5×5 k-mesh): 26 s on 4 vCPUs (Intel Xeon)."]}}